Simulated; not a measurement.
{"material": "amorphous SiO₂/largely crystalline HfO₂ with an oxide layer of 50% Nd and 50% W", "family": "dipole layers between amorphous silica and largely crystalline hafnia", "design": {"dopant": "W", "codopant": "Nd", "share": 50}, "added_cations_1e14_per_cm2": {"Nd": 3.63, "W": 3.63}, "method": "Learned potentials made this structure. NEP89 quenched the two films, and PET-MAD relaxed them, and then, with every mass set to 25 u, melted the middle of the stack at 5000 K, held it at 3200 K for 4.5 ps, cooled it to 1400 K in 9 ps and then to 100 K, and relaxed it. r²SCAN in our DFT code at 500 eV (PAW, Γ point, dipole correction) then relaxed it for up to 12 steps, towards 0.12 eV/Å. Atoms tagged 0 stayed where the potentials put them, and those tagged 2 moved as one body. The undoped stacks' and crystalline oxides' values were calculated beforehand in our DFT code, with the same PAW files. A threshold shift is the vacuum step of a blank, which is the same stack with a layer of HfO₂, less this stack's. The learned potential is poor for open 4f shells, so it melted La in place of Nd, and only the DFT relaxation tells the two apart. There Nd is trivalent, with its 4f electrons held in the core, so their levels are left out of the gap.", "check_against_measurements": "This method missed its check: for six elements, differences between mean shifts were 0.32 V off, where 0.25 was allowed and predicting no change gives 0.44. That supports a large change's direction, and not its size. The other quantities are unchecked. No measured shift was compared for Nd. No measured shift was compared for W.", "limits": "There is no silicon channel, gate metal or fixed charge, and the layer was put at the interface by hand. The potentials have no explicit long-range electrostatics. PET-MAD's energies favour large dipoles more than r²SCAN's do, so it probably exaggerates differences between layers. The slab's free faces can set its gap. The melt's height is fixed by an assumed volume for each oxide, which the added thickness mostly repeats.", "note": "This is one small glass. Its step scatters from glass to glass by 0.6 to 1.2 V, depending on the layer, so only the mean of many is a prediction. A state's shares are as our DFT code divides it among the atoms, and another division would give other shares.", "caution": "Some of these results are doubtful; see the notes after them.", "zero_of_the_shifts": "The blank only adds HfO₂ to HfO₂, which should shift nothing, yet its vacuum step lies 0.26 ± 0.05 V from that of the stack with no layer, for an unknown cause. So the zero of these shifts is unsure by about that much, and those from the blank were mostly more negative than the measured ones.", "threshold_shift_of_all_cells_V": {"mean": -0.322, "standard_error": 0.081, "cells": 128, "mean_from_the_stack_with_no_layer": -0.058}, "r2SCAN": {"vacuum_step_hafnia_less_silica_eV": -2.295, "slab_gap_eV": 3.092, "highest_filled_state_shares": {"O": 0.95, "Si": 0.03, "Hf": 0.0, "W": 0.0, "Nd": 0.02}, "lowest_empty_state_shares": {"O": 0.4, "Si": 0.0, "Hf": 0.09, "W": 0.5, "Nd": 0.01}, "threshold_shift_V": 1.547, "largest_force_left_eV_per_angstrom": 0.052, "dopants": {"Nd": {"effective_coordination_number": 4.98, "oxygen_bond_angstrom": 2.358, "share_of_its_oxygens_on_Si": 0.41, "share_of_its_oxygens_on_Hf": 0.24}, "W": {"effective_coordination_number": 4.28, "oxygen_bond_angstrom": 1.821, "share_of_its_oxygens_on_Si": 0.11, "share_of_its_oxygens_on_Hf": 0.39}}, "Si_O_Si_bridges": 43, "oxygens_on_one_Si": 10, "O_O_bonds": 0}, "structure_from_the_learned_potentials": {"cell_angstrom": [10.5, 10.5, 30.0], "elements": "O Si Si O Si Si O O O O O O O O Si Si O Si O O Si O Si O O O O O O O O O Si Si Si Si O Si O O O O O O O O O Si Si Si O O Si O Si Si Si O O Si O Si O O O O O O O O Si O O O O Hf O Hf Hf O O Hf O O Hf O O O O O O O O O Hf O O O O Hf Hf O Hf Hf Hf O O Hf O Hf O O Hf Hf Hf O Hf O Hf Hf O Hf O O O O O O O O O O O O Hf O O Hf O O Hf Hf O O W O O Nd O O O O W O Nd Nd W O O O O W O O O O O O Nd O", "tags": "00111101010010011110101010000111100000111001111110000100010111100000100121211221211121122222111212121221122221222221121211111112212111122221121211111111111111111111111111", "positions_angstrom": [[3.792, 8.636, 7.668], [7.759, 6.128, 5.935], [9.696, 1.281, 9.526], [7.199, 8.779, 11.693], [10.394, 8.806, 8.928], [3.222, 9.77, 11.532], [2.529, 9.743, 5.738], [4.087, 5.083, 9.868], [0.84, 8.974, 7.542], [9.549, 7.419, 8.898], [9.82, 1.981, 8.07], [0.315, 0.647, 6.05], [0.773, 8.561, 10.296], [5.934, 2.507, 5.644], [5.158, 8.145, 8.409], [4.133, 3.548, 13.898], [5.7, 4.238, 18.773], [3.2, 1.035, 9.072], [2.296, 1.356, 15.344], [5.305, 6.587, 8.026], [1.722, 1.834, 11.335], [7.894, 6.068, 7.546], [4.802, 5.158, 11.333], [7.062, 10.428, 5.598], [8.724, 2.246, 10.359], [6.581, 5.103, 5.486], [7.075, 1.338, 7.796], [5.059, 8.904, 5.361], [7.426, 7.683, 5.526], [5.244, 8.415, 9.963], [4.386, 4.24, 21.005], [6.322, 0.335, 10.145], [7.773, 3.711, 10.593], [0.003, 4.905, 6.073], [1.467, 10.311, 6.823], [2.9, 5.617, 5.868], [6.392, 8.9, 7.666], [5.436, 4.038, 5.952], [8.421, 7.43, 14.631], [6.409, 4.914, 11.13], [8.41, 4.02, 12.122], [0.161, 3.307, 5.92], [8.515, 2.015, 5.747], [6.452, 2.929, 9.839], [1.334, 2.896, 12.409], [0.539, 1.17, 10.484], [2.866, 2.163, 10.219], [2.521, 2.808, 16.136], [6.13, 1.544, 9.08], [7.073, 1.446, 6.178], [10.377, 5.223, 7.672], [4.625, 1.343, 8.376], [3.629, 8.592, 6.032], [8.64, 4.882, 9.704], [6.535, 8.962, 6.027], [9.963, 1.967, 6.45], [4.356, 5.309, 8.291], [4.23, 1.917, 13.726], [9.2, 5.596, 5.352], [3.144, 0.775, 14.069], [3.097, 10.171, 9.989], [6.001, 9.485, 10.959], [9.5, 10.161, 9.173], [1.372, 5.433, 5.4], [4.016, 4.548, 5.28], [2.956, 5.472, 7.493], [5.168, 4.098, 7.567], [2.117, 0.875, 7.897], [2.773, 3.804, 14.845], [3.246, 7.139, 5.46], [9.157, 5.873, 8.525], [3.887, 2.762, 17.127], [4.298, 7.538, 24.72], [7.954, 3.325, 17.349], [0.801, 10.352, 24.675], [6.043, 0.209, 20.589], [0.589, 6.513, 20.578], [0.8, 3.732, 23.185], [4.301, 8.984, 23.198], [0.765, 3.927, 21.017], [6.052, 5.147, 22.703], [2.247, 5.479, 20.653], [7.859, 6.584, 21.167], [10.036, 5.237, 15.295], [4.3, 3.731, 23.187], [8.079, 5.894, 18.982], [4.586, 7.838, 17.292], [6.052, 10.397, 22.713], [0.8, 5.098, 24.66], [7.798, 10.351, 24.674], [7.802, 5.099, 24.66], [2.55, 5.146, 22.704], [7.813, 1.181, 20.719], [7.674, 7.792, 17.399], [2.728, 0.021, 20.597], [7.798, 2.294, 24.716], [9.716, 6.89, 12.014], [7.798, 7.538, 24.718], [5.802, 6.887, 14.526], [6.049, 6.394, 24.29], [5.998, 3.662, 16.62], [4.298, 2.292, 24.718], [0.8, 8.986, 23.2], [0.894, 2.968, 19.006], [8.018, 2.606, 19.287], [2.551, 2.617, 22.902], [9.55, 7.871, 22.908], [7.8, 8.985, 23.198], [9.549, 10.398, 22.718], [6.255, 5.286, 20.522], [6.049, 7.871, 22.907], [2.549, 10.398, 22.715], [9.549, 6.392, 24.29], [9.548, 1.15, 24.299], [2.55, 6.393, 24.29], [7.669, 9.256, 21.105], [9.466, 5.435, 20.608], [0.8, 2.294, 24.714], [9.48, 10.363, 20.533], [6.049, 1.146, 24.297], [6.035, 9.396, 18.981], [8.855, 5.177, 17.222], [2.556, 4.226, 19.134], [3.367, 9.751, 18.758], [2.328, 1.645, 19.456], [6.035, 1.7, 18.978], [4.323, 9.227, 21.034], [9.549, 2.619, 22.904], [4.304, 10.35, 24.672], [0.888, 9.758, 20.987], [4.301, 5.097, 24.66], [5.671, 7.06, 19.825], [2.413, 6.438, 15.944], [9.709, 4.136, 18.936], [7.666, 7.935, 19.451], [9.551, 5.146, 22.702], [6.048, 2.618, 22.903], [7.799, 3.733, 23.185], [2.55, 7.872, 22.908], [1.205, 3.072, 17.016], [4.203, 2.878, 19.414], [2.55, 1.148, 24.297], [9.847, 1.56, 19.327], [0.8, 7.538, 24.719], [4.341, 8.174, 18.987], [4.059, 4.136, 12.395], [2.441, 0.558, 12.411], [5.134, 0.169, 16.752], [10.453, 6.589, 17.427], [7.791, 3.886, 20.897], [1.398, 6.534, 13.391], [7.107, 5.516, 16.325], [0.676, 6.717, 15.776], [3.112, 7.02, 19.62], [7.255, 6.684, 12.487], [10.377, 4.458, 13.02], [7.048, 7.582, 15.701], [5.307, 4.15, 14.795], [4.355, 1.379, 20.863], [9.299, 9.01, 19.186], [2.509, 8.449, 12.087], [0.929, 7.22, 11.653], [6.232, 1.83, 16.065], [0.514, 8.348, 15.246], [3.668, 9.86, 14.549], [6.467, 9.265, 15.533], [4.756, 9.807, 12.009], [4.755, 6.581, 12.096], [3.634, 7.479, 14.086], [1.329, 5.797, 10.792]]}, "structure_after_r2SCAN": {"cell_angstrom": [10.5, 10.5, 30.0], "elements": "O Si Si O Si Si O O O O O O O O Si Si O Si O O Si O Si O O O O O O O O O Si Si Si Si O Si O O O O O O O O O Si Si Si O O Si O Si Si Si O O Si O Si O O O O O O O O Si O O O O Hf O Hf Hf O O Hf O O Hf O O O O O O O O O Hf O O O O Hf Hf O Hf Hf Hf O O Hf O Hf O O Hf Hf Hf O Hf O Hf Hf O Hf O O O O O O O O O O O O Hf O O Hf O O Hf Hf O O W O O Nd O O O O W O Nd Nd W O O O O W O O O O O O Nd O", "tags": "00111101010010011110101010000111100000111001111110000100010111100000100121211221211121122222111212121221122221222221121211111112212111122221121211111111111111111111111111", "positions_angstrom": [[3.792, 8.636, 7.668], [7.759, 6.128, 5.935], [9.725, 1.291, 9.538], [7.254, 8.685, 11.609], [10.392, 8.812, 8.909], [3.294, 9.812, 11.506], [2.529, 9.743, 5.738], [4.039, 5.114, 9.84], [0.84, 8.974, 7.542], [9.549, 7.424, 8.899], [9.82, 1.981, 8.07], [0.315, 0.647, 6.05], [0.813, 8.577, 10.256], [5.934, 2.507, 5.644], [5.158, 8.145, 8.409], [4.538, 3.548, 13.645], [6.166, 4.517, 18.383], [3.202, 1.057, 9.056], [2.572, 1.531, 15.202], [5.305, 6.587, 8.026], [1.757, 1.867, 11.317], [7.894, 6.068, 7.546], [4.904, 5.149, 11.199], [7.062, 10.428, 5.598], [8.78, 2.277, 10.384], [6.581, 5.103, 5.486], [7.075, 1.338, 7.796], [5.059, 8.904, 5.361], [7.426, 7.683, 5.526], [5.224, 8.398, 9.964], [4.87, 4.583, 20.602], [6.335, 0.302, 10.134], [7.794, 3.732, 10.558], [0.003, 4.905, 6.073], [1.467, 10.311, 6.823], [2.9, 5.617, 5.868], [6.392, 8.9, 7.666], [5.436, 4.038, 5.952], [8.734, 7.654, 14.257], [6.493, 5.039, 10.851], [8.348, 4.111, 12.105], [0.161, 3.307, 5.92], [8.515, 2.015, 5.747], [6.481, 2.891, 9.863], [1.382, 2.931, 12.39], [0.57, 1.155, 10.509], [2.86, 2.202, 10.174], [2.917, 3.007, 15.87], [6.132, 1.522, 9.082], [7.073, 1.446, 6.178], [10.377, 5.223, 7.672], [4.625, 1.343, 8.376], [3.629, 8.592, 6.032], [8.738, 4.852, 9.694], [6.535, 8.962, 6.027], [9.963, 1.967, 6.45], [4.356, 5.309, 8.291], [4.588, 1.898, 13.657], [9.2, 5.596, 5.352], [3.4, 0.849, 13.981], [3.145, 10.197, 9.976], [6.055, 9.434, 10.932], [9.516, 10.17, 9.184], [1.372, 5.433, 5.4], [4.016, 4.548, 5.28], [2.956, 5.472, 7.493], [5.168, 4.098, 7.567], [2.117, 0.875, 7.897], [3.224, 3.937, 14.57], [3.246, 7.139, 5.46], [9.157, 5.873, 8.525], [4.316, 2.944, 16.813], [4.794, 7.903, 24.295], [8.383, 3.586, 16.973], [1.297, 10.718, 24.25], [6.533, 0.542, 20.164], [1.075, 6.838, 20.115], [1.296, 4.098, 22.76], [4.797, 9.349, 22.773], [1.246, 4.28, 20.617], [6.548, 5.513, 22.278], [2.74, 5.822, 20.222], [8.374, 6.948, 20.774], [10.295, 5.381, 14.977], [4.795, 4.097, 22.762], [8.448, 6.159, 18.631], [5.107, 8.125, 16.904], [6.548, 10.763, 22.288], [1.295, 5.463, 24.235], [8.294, 10.717, 24.249], [8.298, 5.464, 24.235], [3.046, 5.512, 22.279], [8.303, 1.506, 20.334], [8.15, 8.008, 17.022], [3.201, 0.339, 20.168], [8.293, 2.659, 24.291], [9.807, 6.846, 11.914], [8.293, 7.904, 24.293], [6.061, 7.206, 14.312], [6.545, 6.759, 23.865], [6.435, 3.888, 16.235], [4.794, 2.657, 24.293], [1.296, 9.351, 22.775], [1.339, 3.302, 18.668], [8.503, 2.914, 18.904], [3.047, 2.983, 22.478], [10.046, 8.236, 22.483], [8.296, 9.35, 22.774], [10.045, 10.763, 22.293], [6.755, 5.615, 20.084], [6.545, 8.236, 22.482], [3.045, 10.764, 22.29], [10.045, 6.758, 23.865], [10.044, 1.516, 23.874], [3.045, 6.759, 23.865], [8.147, 9.596, 20.682], [9.946, 5.77, 20.194], [1.296, 2.66, 24.29], [9.969, 10.679, 20.103], [6.545, 1.512, 23.872], [6.532, 9.721, 18.543], [9.211, 5.446, 16.823], [3.037, 4.547, 18.742], [3.876, 10.097, 18.316], [2.763, 1.969, 19.108], [6.504, 1.996, 18.604], [4.818, 9.555, 20.602], [10.045, 2.984, 22.479], [4.8, 10.715, 24.247], [1.371, 10.071, 20.585], [4.797, 5.463, 24.235], [6.14, 7.406, 19.458], [2.791, 6.549, 15.679], [10.127, 4.429, 18.559], [8.147, 8.252, 19.051], [10.046, 5.512, 22.277], [6.544, 2.984, 22.479], [8.294, 4.098, 22.76], [3.046, 8.238, 22.483], [1.622, 3.417, 16.707], [4.67, 3.187, 19.041], [3.046, 1.514, 23.873], [10.328, 1.865, 18.938], [1.296, 7.904, 24.294], [4.832, 8.508, 18.587], [4.338, 3.926, 12.106], [2.6, 0.629, 12.397], [5.573, 0.441, 16.377], [10.813, 6.783, 17.016], [8.276, 4.211, 20.519], [1.525, 6.53, 13.3], [7.462, 5.763, 15.931], [1.075, 6.87, 15.367], [3.572, 7.38, 19.192], [7.339, 6.594, 12.382], [10.412, 4.516, 12.81], [7.413, 7.887, 15.367], [5.764, 4.281, 14.36], [4.821, 1.687, 20.473], [9.778, 9.32, 18.766], [2.558, 8.5, 12.054], [1.009, 7.243, 11.573], [6.718, 2.088, 15.701], [1.039, 8.538, 14.931], [3.945, 9.964, 14.533], [6.944, 9.597, 15.208], [4.822, 9.757, 12.011], [4.829, 6.488, 12.094], [3.886, 7.649, 13.911], [1.443, 5.822, 10.724]]}, "notes_on_the_results": {"known_limit": "Where our DFT code holds a lanthanide's 4f shell in the core, it uses pslibrary's PAW files with an added f projector. That projector was set by agreement with VASP, so a repeat in VASP isn't wholly independent. "}, "run_times": ["melt and quench of 2 cells with the learned potential PET-MAD, 64 runs (170 atoms): 2,180 to 5,684 s each on 4 vCPUs (AMD EPYC, Intel Xeon).", "r²SCAN relaxation in our DFT code, 128 runs (170 atoms): 143 to 1,262 s each on 16 vCPUs (AMD EPYC, Intel Xeon).", "HSE06 single point in our DFT code, 4 runs (170 atoms): 430 to 771 s each on 16 vCPUs (AMD EPYC, Intel Xeon)."]}